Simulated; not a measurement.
{"formula": "CaPtGe", "space_group": "Imm2", "property": "relaxed structure and formation energy", "method": {"name": "r²SCAN", "program": "our DFT code", "known_error": "On alloys and other crystals with few anions or none in our tests, it missed measured formation enthalpies by 0.05 eV per atom and volumes by 1.5% on average. Its competing phases and elements may have used any of our builds. Put on one zero, their energies agreed within 0.13 meV per atom in nine of ten, but about one magnetic run in fifty ended in another state."}, "notes": ["A learned potential took the relaxation's first steps, and DFT finished it. No distortion of lower symmetry was looked for, except any that an order of spins or orbitals brings, so the crystal may be unstable against one.", "The values with spin–orbit coupling rest on a further run, with no atom moved. All the others leave it out. In our tests on six compounds, our DFT code and VASP differed by 0.01 eV per atom on average in the coupling's effect on the formation energy.", "The hull is built from a list of measured and predicted phases of these elements, in the same method. Most of those were relaxed by a learned potential and then loosely by DFT, which in a few left the potential's cell as it was.", "In our tests the cohesive energies of 22 transition metals missed by 0.4 eV per atom on average, and a compound carries its elements' errors in proportion.", "The states at the Fermi level are averaged over about 0.1 eV.", "A label such as Ca1 counts that element's sites, in the structure's order.", "The formation energy is relative to fcc Ca, fcc Pt and diamond Ge."], "structure": {"cell": {"a": 4.333, "b": 7.324, "c": 7.48}, "sites": [["Ca", "2a", 0, 0, 0], ["Ca", "2b", 0, 0.5, 0.0968], ["Pt", "4d", 0, 0.2084, 0.3866], ["Ge", "4d", 0, 0.312, 0.7137]], "relaxed_in": "r²SCAN", "before_relaxation": {"source": "a calculated one from the Open Quantum Materials Database", "space_group": "Imm2", "cell": {"a": 4.37, "b": 7.37, "c": 7.52}, "sites": [["Ca", "2a", 0, 0, 0], ["Ca", "2b", 0, 0.5, 0.0989], ["Pt", "4d", 0, 0.2068, 0.3873], ["Ge", "4d", 0, 0.3121, 0.7143]]}}, "values": {"formation_energy_eV_per_atom": -0.979, "energy_above_hull_meV_per_atom": 0, "cohesive_energy_eV_per_atom": 4.86, "band_gap_eV": 0.0, "states_at_fermi_level_per_eV_per_atom": 0.33, "unenhanced_sommerfeld_coefficient_mJ_per_K2_per_mol_of_atoms": 0.78, "density_g_per_cm3": 8.61, "volume_Å3_per_atom": 19.78, "magnetic_order": "none", "formation_energy_with_spin_orbit_eV_per_atom": -0.956, "band_gap_with_spin_orbit_eV": 0.0, "states_at_fermi_level_with_spin_orbit_per_eV_per_atom": 0.33, "dimensions_of_bonding": 3, "is_polar": true, "nearest_neighbours_Å": {"Pt–Ge": 2.53, "Ca–Ge": 3.02, "Ca–Pt": 3.04}, "neighbours": {"Ca1": "6 Ge (4 at 3.02 and 2 at 3.13 Å), 6 Pt (4 at 3.16 and 2 at 3.27 Å) and 4 Ca (2 at 3.71 and 2 at 3.73 Å)", "Ca2": "6 Pt (2 at 3.04 and 4 at 3.08 Å), 6 Ge (2 at 3.18 and 4 at 3.27 Å) and 4 Ca (2 at 3.71 and 2 at 3.73 Å)", "Pt": "3 Ge (2 at 2.53 and 1 at 2.56 Å), 6 Ca at 3.04 to 3.27 Å and 1 Pt at 3.05 Å", "Ge": "3 Pt (2 at 2.53 and 1 at 2.56 Å), 1 Ge at 2.75 Å and 6 Ca at 3.02 to 3.27 Å"}, "lowest_mixture_of_other_formulas": [{"formula": "Ca4Pt4Ge3", "space_group": "C2/c", "share_of_atoms": 0.489, "formation_energy_eV_per_atom": -1.022, "structure_is_by_analogy": true}, {"formula": "Ca5Pt6Ge6", "space_group": "Im-3m", "share_of_atoms": 0.378, "formation_energy_eV_per_atom": -0.93, "structure_is_by_analogy": true}, {"formula": "Ca2PtGe3", "space_group": "P6/mmm", "share_of_atoms": 0.133, "formation_energy_eV_per_atom": -0.817, "structure_is_from": "OQMD"}], "energy_above_that_mixture_meV_per_atom": -19}, "measured": ["Measured on CaGePt (Pnma): volume 19.59 Å³/atom (diffraction)."], "notes_on_the_results": {"notes": ["Another structure of this formula, a measured one (COD 1527356) in space group Pnma, is level with the crystal, and has nearly the same volume.", "No lower state came from starting with parallel spins."]}, "run_times": {"relaxation_and_ground_state": ["The learned potential PET-MAD, first guess at the structure, which DFT may not use (6 atoms): 13 s on 4 vCPUs (AMD EPYC).", "Our DFT code, r²SCAN single point, 5 runs (6 atoms): from 10 s (256 k-points, light settings) to 24 s (768 k-points) on 4 vCPUs (AMD EPYC), summing to 78 s.", "Our DFT code, r²SCAN relaxation (6 atoms, 320 k-points, 5 steps): 21 s on 4 vCPUs (AMD EPYC).", "Our DFT code, r²SCAN relaxation (6 atoms, 768 k-points, 4 steps): 12 s on 16 vCPUs (AMD EPYC).", "Our DFT code, r²SCAN single point with band energies (6 atoms, 360 k-points, bands at 317 k-points): 16 s on 16 vCPUs (AMD EPYC).", "Our DFT code, r²SCAN single point with density of states (6 atoms, 192 k-points, 1,536-point k-mesh for the density of states): 27 s on 4 vCPUs (AMD EPYC).", "Our DFT code, r²SCAN+SOC single point with density of states (6 atoms, 192 k-points, 1,536-point k-mesh for the density of states): 27 s on 16 vCPUs (AMD EPYC).", "Together these used 24 vCPU-minutes."]}}